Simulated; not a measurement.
{"step": "Cu(P(CH3)3)(acac)* → Cu(CH3C(O)CHC(CH2)O)(P(CH3)3)* + H*", "covered_by": "H*, 30 in the cell, or 16.4 a nm²", "abbreviations": {"acac": "acetylacetonate, C5H7O2"}, "face": "θ-CuAl₂(001)", "about": "Part of a network of reactions for the thermal atomic layer deposition of CuAl2 on itself. The slab was cut from the crystal at rev-vdW-DF2's lattice (a = 6.044, c = 4.870 Å), and is 7.1 Å thick, with its lowest 55% of atoms held and Al outermost. In rev-vdW-DF2 it had the lowest surface energy of 29 endings of 9 low-index faces that aren't polar, each in its smallest cell, at chemical potentials midway between those of the film's equilibria with its two neighbouring solids. In rev-vdW-DF2's tests of this slab with Cl, CO and an adatom, a finer k-mesh than the energies' moved an energy of adsorption by up to 0.07 eV (5.8%), a wider cell (where the site was the same) by 0.02 eV (1.8%), and more held layers by 0.10 eV (8.0%), where the percentages are of those energies' mean size. The film is taken to be this form of the crystal, though it may grow in another, or be amorphous.", "method": "Plane-wave PAW DFT in our DFT code. rev-vdW-DF2 made the structures and vibrations, from starts that learned potentials proposed, and r²SCAN+rVV10, optB88-vdW and RPBE are single points on those structures. optB88-vdW is close kin to rev-vdW-DF2, so their agreement shows little. RPBE has no dispersion, so it binds large fragments too weakly, to the slab and to each other. A star marks what is adsorbed. Energies are electronic, with no zero-point energy unless they say so. PET-MAD ran with D3 dispersion. The slab is Al80Cu30, with its lowest 60 atoms held, in a cell of 1.83 nm² by 27.5 Å, with a dipole correction. Its k-mesh is 2×2 shifted for structures and 3×3 for energies, which are extrapolated from a Gaussian smearing of 0.2 eV. Each energy had a search for lower electronic states. rev-vdW-DF2's also tested for a magnet, and the other methods have spin only where it found one. In a bond or a structure the slab's atoms are marked (s) and the layer's (l), and z is from the slab's highest atom under the layer alone. Atoms count as bonded within 1.22 times the sum of their covalent radii plus 0.1 Å, and hollows of different stacking aren't told apart. Wavenumbers are with the slab held still, so by the reduced mass the stretch of a bond to one of its atoms is too low, by up to about half where that atom is much the lighter. The layer is held still too, so the stretch of a heavy atom's bond to one of its light atoms can be several times too low. The layer's copies are spectators, and whatever the equation names is added to them. Every structure has that same count, which stay whole on the slab but are arranged anew, and its energy is taken against the layer alone, as its own search arranged it, which needn't be the lowest way. What is added can squeeze the spectators into the rest of a small cell, which can cost more than on a wide face at this coverage. Only a metal atom that is added, bare or in a complex, may bond to spectators, and not if one of its ligands is their like. Any other bond to one counts as another species, and so as another step. Whether such a layer would form, or last at a process's temperature, isn't tested here. Each reactant and product is at its lowest found, in a cell of its own with the whole layer. But Cu(P(CH3)3)(acac)* was sought by landing the free molecule, so a lower form may lie behind a barrier. A path may pass through such a form, and the values still count from the given one.", "the_layer_alone_in_rev-vdW-DF2": {"copies_by_their_bonds": {"H to 1 Al": 14, "H to 2 Al": 14, "H to 1 Al and 1 Cu": 2}, "copies_under_a_slab_atom": 4, "it_rebuilds_the_face": "It moves atoms of the slab by up to about 1.4 Å."}, "search": "The learned potential PET-MAD began 18 scans and 40 guesses with the bonds half made, tried tops in 80 further arrangements of the spectators, and refined the lowest. A further search put DFT's top on the clean face among the spectators. DFT tried only the lowest few paths, and a lower one may exist. Moves between sites, of the spectators too, are taken to be faster than the step.", "known_errors": ["Against 15 barriers of small molecules on Ru, Rh, Ir and NiAl, derived from measurements (three are those of functionals that match molecular beams, one of them RPBE), the mean absolute error was 0.41 eV (46% of the mean size) in rev-vdW-DF2, 0.50 (55%) in r²SCAN+rVV10, 0.35 (39%) in optB88-vdW and 0.16 (18%) in RPBE. On average rev-vdW-DF2 put the 7 from the gas 0.56 eV (77%) too low, the 5 splittings on the surface 0.29 eV (31%) too low and the 3 recombinations 0.28 eV (22%) too high. In rev-vdW-DF2, 29 differences between them of over 0.2 eV (0.87 on average) were 58% off, and 86% had the right sign. So rev-vdW-DF2 missed our pass mark (0.2 eV and 25%, with differences under 50% off and 85% right in sign). RPBE met it. Trends between faces are barely tested. No measured case had a halogen, a precursor or a large ligand, or was on Mo or a silicide.", "In all 26 whole reactions that were checked against tabulated enthalpies (of metal halides, carbonyls and RuO₄), all four methods put the way from the gaseous precursor to the film too far uphill, by a mean 1.6 to 1.9 eV a molecule (47% to 57% of the mean size). Their spread doesn't show this error, and how it's shared among the steps is unknown.", "That check is of clean faces. Among spectators only two values were checked, water's binding among O on Ru and CO's barrier to burning among O on Rh (with 0.44 of a layer, against the measured 0.5), and the mean absolute error was 0.18 eV (20% of the mean size) in rev-vdW-DF2, 0.33 (37%) in r²SCAN+rVV10, 0.18 (21%) in optB88-vdW and 0.27 (30%) in RPBE. These are too few for a pass.", "A lower arrangement may exist. A fragment that is no step's reactant has seldom had such a start.", "Of 161 random states and tops on covered faces, a search twice as long from another seed found one lower by over 0.1 eV for 29 (18%), by 1.12 eV at most, and only a higher one for 25. It found one for 1 of the 2 that had none.", "In 14 random cases with no spin in the narrower cells, VASP's r²SCAN+rVV10 gave the saddles' heights over their two ends within 0.008 eV of this program's on average (1.0% of their mean size), and 0.04 eV at worst."], "outcome": "The top is a saddle that was converged on DFT's forces, with a negative curvature along its mode. DFT relaxations from its two sides gave the structures before and after it. Those could stop at 0.05 eV/Å, so either may be a shelf and no true minimum.", "top_above_the_reactants_eV": {"covered": {"rev-vdW-DF2": 1.93, "r²SCAN+rVV10": 2.06, "optB88-vdW": 2.14, "RPBE": 2.04, "range": "0.21 eV, 10% of their mean size (0.21 eV without RPBE)"}, "clean": {"r²SCAN+rVV10": 1.81, "optB88-vdW": 1.79, "RPBE": 1.77}}, "top_above_the_free_molecule_eV": {"covered": {"rev-vdW-DF2": -0.12, "r²SCAN+rVV10": -0.75, "optB88-vdW": 0.01, "RPBE": 2.76, "range": "3.51 eV, 386% of their mean size (0.76 eV without RPBE)", "signs": "differ, but only by RPBE's"}, "clean": {"r²SCAN+rVV10": -2.16, "optB88-vdW": -2.19, "RPBE": 0.01}}, "rise_of_the_top_from_the_clean_face_eV": {"r²SCAN+rVV10": 1.41, "optB88-vdW": 2.2, "RPBE": 2.76, "signs": "agree"}, "entrance": "PET-MAD pressed the molecule through the layer onto the slab and lifted it off in several ways, and DFT relaxed only the highest point of the lowest one or two, with the height of its centre held and springs that keep its bonds from stretching far, which can raise it. A point whose layer then moved by over 0.8 Å is passed over, so the easiest way in may be lower. It lay 3.6 Å from the slab, and at -0.68 eV against the free molecule in rev-vdW-DF2. So no clear barrier over the gas was seen, but the potential may hide one further in.", "rates": {"about": "By transition-state theory, at kT/h over the highest in free energy of the top and the two sides, with no tunnelling, diffusion or count of equivalent paths. Where two fragments meet, a constant is per site, and is to be multiplied by both coverages. The adsorbate's atoms vibrate harmonically on a rigid slab, with imaginary modes and those under 50 cm⁻¹ raised to that, which understates the entropy of what is loosely bound. They leave out the layer's own vibrations and the entropy of its arrangements. The products apart have no energy here, so no rise to them is counted.", "°C": [200, 300, 400], "forward": {"rev-vdW-DF2_zero_point_change_to_the_top_eV": -0.2, "rev-vdW-DF2_prefactor_over_the_top_at_300_°C_per_s": "7.5e+12", "log10_rate_constant_per_s": {"rev-vdW-DF2": [-5.7, -2.4, -0.1], "r²SCAN+rVV10": [-7.0, -3.5, -1.0], "optB88-vdW": [-7.8, -4.2, -1.6], "RPBE": [-6.8, -3.3, -0.8], "range": [2.1, 1.8, 1.5], "range_without_RPBE": [2.1, 1.8, 1.5]}}, "from_the_gas": {"about": "Of an ideal gas that is trapped at every collision, and then either leaves or takes this step, on 15 sites a nm². It assumes a free way to where the path begins, which may be a ready hole in the layer, so the real chance may be orders of magnitude lower.", "collisions_per_site_and_s_at_10_Pa": [5200.0, 4700.0, 4400.0], "log10_chance_per_collision_if_the_way_in_is_free": {"rev-vdW-DF2": [-6.1, -6.5, -6.7], "r²SCAN+rVV10": [-0.1, -0.9, -1.9], "optB88-vdW": [-7.4, -7.6, -7.7], "RPBE": [-36.7, -31.8, -28.3], "range": [36.6, 30.9, 26.4], "range_without_RPBE": [7.3, 6.7, 5.8]}}}, "in_rev-vdW-DF2": {"apart": {"Cu(P(CH3)3)(acac)*": "Cu to 4 Al and 1 Cu; C to 1 Al; O to 2 Al; O to 1 Al; Cu to a spectator's H", "H*": "H to 1 Al and 1 Cu"}, "along_the_path": {"before": {"eV_against_the_top_on_the_structures_mesh": -1.82, "parting_C2–H3_Å": 1.1, "bonded": "Cu to 4 Al and 1 Cu; C to 1 Al; O to 2 Al; O to 1 Al; Cu to a spectator's H"}, "top": {"eV_against_the_top_on_the_structures_mesh": 0.0, "parting_C2–H3_Å": 1.68, "bonded": "Cu to 4 Al and 1 Cu; C to 1 Al (×2); H to 1 Al and 1 Cu; O to 2 Al; O to 1 Al; Cu to a spectator's H"}, "after": {"eV_against_the_top_on_the_structures_mesh": -0.73, "parting_C2–H3_Å": 2.76, "bonded": "Cu to 4 Al and 1 Cu; C to 1 Al; H to 1 Al and 1 Cu; C to 2 Al; O to 2 Al; O to 1 Al; Cu to a spectator's H"}}, "at_the_top": {"bonds_to_the_slab_Å": {"Cu1–Cu(s)": [2.48], "Cu1–Al(s)": [2.49, 2.63, 2.79, 2.86], "C2–Al(s)": [2.2], "H3–Cu(s)": [1.73], "H3–Al(s)": [1.82], "C6–Al(s)": [2.07], "O7–Al(s)": [1.81, 1.94], "O15–Al(s)": [1.78]}, "own_bonds_Å": {"C2–C6": 1.5, "C6–O7": 1.53, "C6–C8": 1.48, "C8–C10": 1.35, "C10–C11": 1.5, "C10–O15": 1.36, "Cu1–P20": 2.24, "C16–P20": 1.82, "P20–C21": 1.83, "P20–C25": 1.83}, "bader_charge_e": -2.74, "bader_charges_e": {"Cu1": -0.01, "C2": -0.41, "C6": -0.21, "O7": -1.4, "C8": -0.03, "C10": 0.52, "C11": 0.03, "O15": -1.38, "C16": -0.56, "P20": 1.58, "C21": -0.55, "C25": -0.53}, "work_function_eV": {"the_layer_alone": 5.38, "with_it": 4.02}, "wavenumbers_cm-1": "765i 35 64 69 93 100 118 131 148 152 163 170 194 198 201 212 219 235 247 252 257 268 298 339 345 355 392 449 499 553 591 653 654 690 714 724 770 776 791 828 833 836 934 936 938 942 951 977 1005 1011 1047 1121 1168 1195 1268 1275 1293 1295 1355 1387 1395 1403 1405 1411 1415 1417 1422 1437 1605 2871 2934 2935 2937 2947 2991 3017 3021 3026 3027 3028 3028 3034 3052 3069", "to_the_nearest_spectators_Å": ["Cu1–H(l) 1.71", "H17–H(l) 2.08", "H23–H(l) 2.12"]}}, "notes": ["In RPBE the reactant lies above the free molecule at this structure, so barriers and rates from that state mean little there."], "doubts": ["Some of these results are doubtful; see the notes after them."], "notes_on_the_results": {"doubts": ["Cu(P(CH3)3)(acac)*, with the layer, moves an atom of the slab by about 1.7 Å, so it doesn't simply lie on the face as that was cut.", "Cu(P(CH3)3)(acac)* is 0.26 eV higher in rev-vdW-DF2 in the lowest pose found with no bond past the usual limit.", "In rev-vdW-DF2 1 of 6 starts of Cu(P(CH3)3)(acac)* didn't stay as they were. The lowest of those became Cu(P(CH3)3)* + acac*, 0.14 eV above the given state, which may be short-lived.", "On PET-MAD 27 of 112 starts of Cu(P(CH3)3)(acac)* broke up, so it may split where it reaches the slab, as most of those starts put it in a ready hole in the layer. Its state is only the lowest that stayed whole.", "H*, with the layer, moves an atom of the slab by about 1.59 Å, so it doesn't simply lie on the face as that was cut.", "The top, with the layer, moves an atom of the slab by about 1.45 Å, so it doesn't simply lie on the face as that was cut."]}, "run_times": ["a search for a fragment's layers with the learned potential PET-MAD (153 atoms): 3,264 s on 16 vCPUs (AMD EPYC).", "anneals by molecular dynamics, and relaxations with a learned potential, and not DFT (140 atoms): 100 s on one shared H100.", "relaxations with a learned potential, and not DFT (140 atoms): 2 s on one shared H100.", "rev-vdW-DF2 relaxation of a slab in our DFT code, 5 runs (140 atoms): 81 to 463 s each on 16 vCPUs (AMD EPYC, Intel Xeon).", "rev-vdW-DF2 single point on a slab in our DFT code, with a search for lower electronic states, 4 runs (140 to 168 atoms): 38 to 649 s each on 16 vCPUs (AMD EPYC, Intel Xeon).", "a search for a fragment's poses with the learned potential PET-MAD (138 atoms): 2,880 s on 16 vCPUs (AMD EPYC).", "a search for a step's saddles with the learned potential PET-MAD, 3 runs (138 to 168 atoms): 1,435 to 2,756 s each on 16 vCPUs (AMD EPYC, Intel Xeon).", "a search for a fragment's poses among spectators with the learned potential PET-MAD (168 atoms): 4,765 s on 16 vCPUs (AMD EPYC).", "rev-vdW-DF2 search for a saddle and its ends in our DFT code, with the learned potential PET-MAD choosing the steps, 3 runs (168 atoms): 1,146 to 4,201 s each on 16 vCPUs (AMD EPYC, Intel Xeon).", "r²SCAN+rVV10 single point on a slab in our DFT code, with a search for lower electronic states, 2 runs (140 to 168 atoms): 172 to 771 s each on 16 vCPUs (AMD EPYC, Intel Xeon).", "optB88-vdW single point on a slab in our DFT code, with a search for lower electronic states, 2 runs (140 to 168 atoms): 75 to 153 s each on 16 vCPUs (AMD EPYC, Intel Xeon).", "RPBE single point on a slab in our DFT code, with a search for lower electronic states, 2 runs (140 to 168 atoms): 55 to 225 s each on 16 vCPUs (AMD EPYC, Intel Xeon).", "rev-vdW-DF2 force constants of an adsorbate by finite differences in our DFT code, 5 runs (168 atoms): 730 to 2,867 s each on 16 vCPUs (AMD EPYC, Intel Xeon)."]}